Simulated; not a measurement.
{"formula": "PdSnSe", "space_group": "P2_13", "property": "Mössbauer parameters", "of": {"nucleus": "119Sn"}, "method": {"name": "r²SCAN", "program": "dft", "known_error": "In our tests its isomer shifts missed 27 measured ones by 0.12 mm/s on average, and its splittings were typically a quarter off, and too large for tin(II)."}, "notes": ["The parameters are for atoms at rest. Velocities are for the γ ray of 23.87 keV. The splitting has the sign of eQVzz, for the excited level's tabulated quadrupole moment Q of −132 mb (Stone, IAEA, INDC(NDS)-0833, 2021).", "The isomer shift is against CaSnO₃ or SnO₂, from the density at the nucleus by a straight line that is fitted to the measured shifts of 27 sites. How well it ranks similar crystals hasn't been tested.", "Spin–orbit coupling is left out, which can move the gradients at and beside Sn. In our tests it moved some heavy elements' by next to nothing, and Bi's in Bi₂Se₃ by over half."], "caution": "The crystal's structure or ground state is in some doubt; see the notes after the results.", "values": {"sites": {"Sn": {"isomer_shift_mm_per_s": 2.28, "quadrupole_splitting_mm_per_s": -1.29, "Vzz_1e21_V_per_m2": 15.5, "asymmetry": 0, "Vzz_axis": "along ⟨111⟩ (towards a neighbouring Se)"}}}, "structure": {"cell": {"a": 6.331}, "sites": [["Pd", "4a", 0.0043, 0.0043, 0.0043], ["Sn", "4a", 0.3807, 0.3807, 0.3807], ["Se", "4a", 0.6249, 0.6249, 0.6249]], "relaxed_in": "r²SCAN", "starting_structure": "a calculated one, made by putting other elements into a structure from the Materials Project or the Crystallography Open Database and relaxing it with the learned potential PET-OMat"}, "ground_state": {"method": "r²SCAN", "program": "dft", "energy_above_hull_meV_per_atom": 10, "magnetic_order": "none"}, "notes_on_the_results": {"notes": ["By Löwdin's projections, Sn's valence shell holds 1.54 s and 2.24 p electrons, of which the p orbital along the axis of Vzz holds 0.60 electrons, and the two across it 0.82 each on average. These counts move charge from anions to cations, so they compare only between sites with like neighbours, and to about 0.03 electron. In our tests such counts followed large changes of a gradient, but not always those of about 10%. In a few test crystals an s electron was worth about +3.6 mm/s of shift, and a p electron −0.4.", "The remaining notes are on the crystal's structure and ground state.", "The crystal lies 10 meV per atom above another structure of this formula, one from our own calculations in space group Pca2_1.", "The ground state's bands, in r²SCAN, touch or overlap only slightly, and that functional can close a real gap."]}, "run_times": {"this_property": ["r²SCAN single point with electric field gradients, 2 runs (12 atoms): 35 s (432 k-points) and 46 s (686 k-points) on 4 vCPUs (Intel Xeon).", "r²SCAN single point (12 atoms, 432 k-points): 49 s on 4 vCPUs (Intel Xeon).", "Together these used 8.7 vCPU-minutes."]}}